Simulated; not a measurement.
{"formula": "Sc3Zr2Zn3", "space_group": "Immm", "property": "relaxed structure and formation energy", "method": {"name": "r²SCAN", "program": "dft", "known_error": "On alloys and other crystals with few anions or none in our tests, it missed measured formation enthalpies by 0.05 eV per atom and volumes by 1.5% on average. Its competing phases and elements may have used any of our builds. Put on one zero, their energies agreed within 0.13 meV per atom in nine of ten, but about one magnetic run in fifty ended in another state."}, "notes": ["A learned potential took the relaxation's first steps, and DFT finished it. No distortion of lower symmetry was looked for, except any that an order of spins or orbitals brings, so the crystal may be unstable against one.", "The hull is built from a list of measured and predicted phases of these elements, in the same method. Most of those were relaxed by a learned potential and then loosely by DFT, which in a few left the potential's cell as it was.", "In our tests the cohesive energies of 22 transition metals missed by 0.4 eV per atom on average, and a compound carries its elements' errors in proportion.", "The states at the Fermi level are averaged over about 0.1 eV.", "A label such as Sc1 counts that element's sites, in the structure's order.", "The formation energy is relative to hcp Sc (ferromagnetic in r²SCAN, unlike the real metal; the moments lower that metal by about 40 meV per Sc atom), ω-Zr (lower in r²SCAN than its usual form) and hcp Zn.", "Our list of phases has no other structure of this formula, so none was compared."], "values": {"formation_energy_eV_per_atom": -0.271, "energy_above_hull_meV_per_atom": 35, "cohesive_energy_eV_per_atom": 3.76, "band_gap_eV": 0.0, "states_at_fermi_level_per_eV_per_atom": 0.67, "unenhanced_sommerfeld_coefficient_mJ_per_K2_per_mol_of_atoms": 1.57, "density_g_per_cm3": 5.38, "volume_Å3_per_atom": 19.81, "magnetic_order": "none", "dimensions_of_bonding": 3, "is_polar": false, "nearest_neighbours_Å": {"Sc–Zn": 2.8, "Zr–Zn": 2.88}, "neighbours": {"Sc1": "8 Zn (4 at 2.80 and 4 at 2.91 Å) and 6 Sc (2 at 3.32 and 4 at 3.41 Å)", "Sc2": "6 Zn (4 at 2.91 and 2 at 2.95 Å), 4 Zr (2 at 3.23 and 2 at 3.38 Å) and 4 Sc (2 at 3.32 and 2 at 3.41 Å)", "Zr": "2 Zn at 2.88 Å, 6 Zr (4 at 3.01 and 2 at 3.32 Å) and 4 Sc (2 at 3.23 and 2 at 3.38 Å) [anticuboctahedron]", "Zn1": "8 Sc (4 at 2.91 and 4 at 2.95 Å) and 6 Zn (4 at 3.29 and 2 at 3.32 Å)", "Zn2": "6 Sc (2 at 2.80 and 4 at 2.91 Å), 2 Zr at 2.88 Å and 4 Zn (2 at 3.29 and 2 at 3.32 Å)"}, "lowest_mixture_of_other_formulas": [{"formula": "ScZn", "space_group": "Pm-3m", "share_of_atoms": 0.694, "formation_energy_eV_per_atom": -0.407, "structure_is_from": "the Materials Project"}, {"formula": "ScZr8", "space_group": "P6/mmm", "share_of_atoms": 0.25, "formation_energy_eV_per_atom": -0.02, "structure_is_by_analogy": true}, {"formula": "ZrZn", "space_group": "Pm-3m", "share_of_atoms": 0.056, "formation_energy_eV_per_atom": -0.322, "structure_is_from": "the Materials Project"}], "energy_above_that_mixture_meV_per_atom": 35}, "structure": {"cell": {"a": 3.315, "b": 4.779, "c": 20.003}, "sites": [["Sc", "2a", 0, 0, 0], ["Sc", "4j", 0.5, 0, 0.3782], ["Zr", "4i", 0, 0, 0.2307], ["Zn", "2c", 0.5, 0.5, 0], ["Zn", "4j", 0.5, 0, 0.1128]], "relaxed_in": "r²SCAN", "before_relaxation": {"source": "a calculated one from the Alexandria database", "space_group": "Immm", "cell": {"a": 3.312, "b": 4.811, "c": 20.119}, "sites": [["Sc", "2a", 0, 0, 0], ["Sc", "4j", 0.5, 0, 0.3777], ["Zr", "4i", 0, 0, 0.2316], ["Zn", "2c", 0.5, 0.5, 0], ["Zn", "4j", 0.5, 0, 0.1131]]}}, "notes_on_the_results": {"notes": ["No lower state came from starting with parallel or opposed spins."]}, "run_times": {"relaxation_and_ground_state": ["The learned potential PET-MAD, first guess at the structure, which DFT may not use (8 atoms): 13 s on 4 vCPUs (Intel Xeon).", "r²SCAN single point, 9 runs (8 atoms): from 10 s (192 k-points, light settings) to 27 s (640 k-points) on 4 vCPUs (AMD EPYC), summing to 2.4 min.", "r²SCAN single point, 4 runs (16 atoms, spin-polarised, light settings): from 15 s (96 k-points) to 24 s (120 k-points) on 16 vCPUs (AMD EPYC), summing to 73 s.", "r²SCAN relaxation (8 atoms, 336 k-points, 6 steps): 11 s on 16 vCPUs (AMD EPYC).", "r²SCAN single point with band energies (8 atoms, 336 k-points, bands at 229 k-points): 10 s on 16 vCPUs (AMD EPYC).", "Together these used 35 vCPU-minutes."]}}